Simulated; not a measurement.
{"material": "amorphous Si₇₆Al₁₃B₁₁ oxynitride with 44% N", "family": "silicate glasses and oxynitrides", "design": {"base": "Si", "second": "Al", "second_percent": 13, "third": "B", "third_percent": 11, "fourth": null, "fourth_percent": 0, "nitrogen": 44}, "nominal_atomic_percent": {"Al": 5.12, "B": 4.33, "N": 26.68, "O": 33.96, "Si": 29.91}, "method": "One cell of this glass, which learned potentials quenched from the melt and DFT then relaxed. One cell's values scatter about the glass's. Springs kept the hot anions from pairing. So fast a quench leaves more disorder than a real glass has, and the composition may really crystallise or unmix. VASP then calculated the cells in r²SCAN+rVV10 at one k-point, without spin. A cell counts as relaxed if no force is over 0.15 eV/Å. A learned potential proposes how the ions follow a strain or a field, and directions in which it slides are pinned. That can leave one cell's modulus a fifth too high. The moduli are Voigt's averages, an upper bound. Neighbours are counted within 1.32 times the cation's usual distance to its three nearest anions, and their means are over the cations. The mean bond length averages each kind of bond's median. The formation energy is from the elements' crystals and molecules, whose runs had their own cutoff and k-meshes, with no correction. The electrons' responses are plain r²SCAN's. The spectrum is of independent electrons on a finer mesh, with the empty bands raised by HSE06's shift. Tauc's line is fitted where α is 30,000 to 200,000 per cm, and no gap is given where it ends well below the cells' lowest transitions. The index is at 633 nm, from ε∞ in a finite field, with that spectrum's dispersion.", "check_against_measurements": {"summary": "Against measurements on dense films and bulk glasses of oxides and oxynitrides, this method's mean error, and its root-mean-square error in a change, were: density 1% low and 5% (45 cases); Young's modulus 18% low and 21% (29 cases); index 1% high and 3% (34 cases); dielectric constant κ 3% low and 37% (76 cases); Tauc gap 13% low and 23% (31 cases, and 1 with no value). Over amorphous materials of all sorts, they were 1% high and 2% for 50 bond lengths, and 1% high and 13% for 53 coordination numbers. No formation energy or thermal conductivity was compared.", "properties": {"density": {"bar": "met", "least_change_taken_as_resolved": "12%"}, "Young's modulus": {"bar": "missed, with an error in a change of 21% (23% among films), against a bar of 11% and 64% for predicting no change", "least_change_taken_as_resolved": "26%"}, "refractive index": {"bar": "missed, with an error in a change of 4.1% among films, against a bar of 3.5% and 19% for predicting no change", "least_change_taken_as_resolved": "7%"}, "dielectric constant κ": {"bar": "missed, with an error in a change of 37% (45% among films), against a bar of 15% and 90% for predicting no change", "least_change_taken_as_resolved": "57%"}, "Tauc gap": {"bar": "missed, with an error in a change of 23%, against a bar of 9% and 39% for predicting no change", "least_change_taken_as_resolved": "26%"}, "mean bond length": {"bar": "missed, with an error in a change of 2.7% among films, against a bar of 2% and 22% for predicting no change", "least_change_taken_as_resolved": "4%"}, "mean coordination number": {"bar": "missed, with an error in a change of 13% (15% among films), against a bar of 10% and 69% for predicting no change", "least_change_taken_as_resolved": "17%"}}}, "caution": "Some of these results are doubtful; see the notes after them.", "atoms_in_the_cell": {"Al": 5, "B": 5, "N": 26, "O": 34, "Si": 29}, "density_g_per_cm3": 2.5, "youngs_modulus_gpa": 128.495, "mean_coordination": 3.846, "mean_bond_length_angstrom": 1.675, "formation_energy_ev_per_atom": -1.997, "bulk_modulus_gpa": 89.873, "shear_modulus_gpa": 50.921, "failures": [], "structure_from_the_learned_potential": {"cubic_cell_side_angstrom": 10.851, "positions_angstrom": {"Al": [[1.841, 7.976, 4.799], [4.879, 9.855, 10.387], [7.791, 4.889, 5.14], [3.506, 7.924, 7.533], [0.066, 8.486, 10.826]], "B": [[3.739, 9.039, 4.612], [4.539, 5.477, 6.825], [1.143, 7.395, 8.872], [3.077, 8.234, 10.334], [2.378, 6.183, 0.254]], "N": [[4.402, 4.221, 6.567], [1.734, 1.052, 4.813], [10.478, 7.547, 8.998], [7.376, 7.858, 8.267], [7.923, 3.099, 4.907], [3.498, 6.454, 1.094], [3.617, 0.361, 10.7], [0.027, 4.63, 9.289], [3.587, 8.906, 0.732], [4.847, 6.754, 7.227], [6.376, 5.129, 0.757], [3.199, 8.178, 3.58], [0.221, 10.773, 7.162], [4.263, 10.345, 4.492], [4.159, 2.117, 8.62], [5.465, 7.183, 2.334], [6.612, 2.886, 2.383], [1.881, 7.357, 10.237], [8.26, 7.303, 1.916], [9.249, 8.042, 6.354], [8.708, 9.884, 8.474], [9.551, 5.383, 5.087], [6.749, 0.637, 4.116], [0.865, 6.56, 5.238], [6.662, 9.165, 10.665], [4.013, 1.992, 3.297]], "O": [[8.859, 9.745, 4.396], [6.882, 1.795, 8.589], [9.361, 9.12, 0.322], [6.26, 5.399, 8.931], [8.493, 6.007, 9.983], [1.823, 7.505, 7.761], [3.807, 8.618, 9.23], [5.725, 10.42, 8.726], [1.967, 2.541, 10.21], [1.915, 4.942, 0.247], [10.53, 2.559, 5.806], [3.248, 8.583, 5.893], [10.456, 6.648, 0.507], [9.481, 1.524, 8.985], [7.196, 5.783, 6.477], [8.861, 4.642, 1.688], [8.602, 3.439, 7.444], [7.269, 7.65, 4.466], [7.132, 5.376, 3.427], [8.787, 1.276, 2.991], [2.134, 2.855, 6.708], [0.84, 9.365, 4.846], [2.71, 4.412, 8.677], [1.178, 3.912, 4.342], [7.525, 9.819, 2.155], [2.42, 10.778, 2.423], [4.42, 2.791, 0.57], [1.133, 9.823, 0.309], [7.923, 3.539, 10.058], [4.556, 4.492, 2.536], [5.38, 0.963, 6.505], [10.794, 5.882, 2.815], [6.653, 9.586, 5.934], [8.658, 0.978, 6.576]], "Si": [[4.94, 5.687, 1.546], [10.144, 6.769, 5.756], [3.141, 0.7, 3.7], [9.547, 6.137, 1.795], [0.247, 5.226, 4.279], [5.501, 1.188, 8.088], [7.969, 8.799, 5.359], [1.52, 4.069, 9.759], [8.068, 10.717, 3.356], [3.89, 7.84, 2.079], [4.788, 2.886, 2.204], [9.606, 0.36, 7.808], [3.534, 1.999, 10.277], [3.391, 3.37, 7.603], [6.488, 6.484, 7.723], [5.73, 10.841, 5.258], [2.551, 10.359, 0.878], [0.846, 10.714, 5.674], [6.982, 7.019, 3.022], [8.95, 2.519, 6.123], [7.222, 4.998, 10.138], [1.245, 2.625, 5.395], [7.124, 9.412, 9.039], [7.277, 4.369, 2.009], [7.449, 2.108, 3.642], [10.096, 5.936, 9.819], [8.274, 2.597, 8.8], [9.081, 8.271, 8.053], [7.936, 8.812, 0.957]]}}, "structure_relaxed_by_dft": {"cubic_cell_side_angstrom": 10.829, "positions_angstrom": {"Al": [[1.861, 7.949, 4.823], [4.865, 9.842, 10.367], [7.768, 4.881, 5.119], [3.517, 7.923, 7.519], [0.059, 8.462, 10.793]], "B": [[3.742, 9.029, 4.601], [4.513, 5.456, 6.777], [1.149, 7.372, 8.85], [3.077, 8.21, 10.312], [2.358, 6.161, 0.27]], "N": [[4.4, 4.194, 6.528], [1.729, 1.042, 4.81], [10.454, 7.517, 8.965], [7.339, 7.838, 8.242], [7.9, 3.091, 4.905], [3.475, 6.436, 1.113], [3.605, 0.369, 10.681], [0.015, 4.615, 9.266], [3.58, 8.891, 0.73], [4.829, 6.73, 7.188], [6.362, 5.126, 0.755], [3.197, 8.163, 3.583], [0.232, 10.737, 7.171], [4.257, 10.334, 4.474], [4.154, 2.126, 8.607], [5.457, 7.178, 2.326], [6.598, 2.874, 2.371], [1.884, 7.337, 10.217], [8.25, 7.284, 1.912], [9.22, 8.023, 6.337], [8.678, 9.862, 8.455], [9.528, 5.381, 5.054], [6.74, 0.632, 4.106], [0.879, 6.531, 5.237], [6.634, 9.145, 10.64], [3.998, 2.0, 3.305]], "O": [[8.844, 9.721, 4.388], [6.879, 1.793, 8.576], [9.334, 9.093, 0.301], [6.226, 5.368, 8.903], [8.463, 6.001, 9.95], [1.831, 7.513, 7.741], [3.823, 8.598, 9.21], [5.707, 10.413, 8.707], [1.954, 2.529, 10.178], [1.904, 4.919, 0.246], [10.507, 2.55, 5.782], [3.255, 8.589, 5.894], [10.434, 6.634, 0.496], [9.475, 1.52, 8.985], [7.191, 5.764, 6.465], [8.853, 4.63, 1.686], [8.598, 3.433, 7.439], [7.242, 7.641, 4.46], [7.115, 5.365, 3.416], [8.778, 1.276, 2.985], [2.115, 2.854, 6.709], [0.841, 9.328, 4.853], [2.711, 4.414, 8.66], [1.186, 3.891, 4.315], [7.506, 9.791, 2.151], [2.408, 10.755, 2.422], [4.396, 2.81, 0.577], [1.127, 9.794, 0.302], [7.907, 3.534, 10.055], [4.562, 4.494, 2.564], [5.367, 0.993, 6.485], [10.808, 5.866, 2.791], [6.624, 9.573, 5.932], [8.65, 0.968, 6.572]], "Si": [[4.924, 5.675, 1.55], [10.127, 6.765, 5.731], [3.132, 0.701, 3.695], [9.541, 6.125, 1.796], [0.26, 5.212, 4.267], [5.494, 1.198, 8.072], [7.942, 8.785, 5.359], [1.508, 4.055, 9.73], [8.059, 10.692, 3.345], [3.883, 7.827, 2.079], [4.775, 2.89, 2.212], [9.595, 0.352, 7.811], [3.521, 2.004, 10.258], [3.39, 3.371, 7.582], [6.461, 6.463, 7.7], [5.714, 0.002, 5.25], [2.541, 10.343, 0.874], [0.851, 10.679, 5.679], [6.971, 7.013, 3.018], [8.931, 2.509, 6.115], [7.195, 4.989, 10.111], [1.247, 2.615, 5.381], [7.098, 9.392, 9.016], [7.266, 4.358, 2.001], [7.434, 2.103, 3.633], [10.066, 5.926, 9.788], [8.271, 2.593, 8.798], [9.053, 8.25, 8.033], [7.912, 8.792, 0.944]]}}, "notes_on_the_results": {"known_limit": "Over the 6 cells of amorphous Si₇₆Al₁₃B₁₁ oxynitride with 44% N, 3 of the 26 B atoms have only two neighbours. The learned potential's fast quench often leaves such atoms, so boron's coordination here, and the properties that depend on it, needn't be a real glass's."}, "run_times": ["melt and quench on the learned potential PET-MAD-S 1.6 (with VASP's single points, to correct its pressure), 6 runs (99 to 104 atoms): 5,018 to 7,805 s each on 4 vCPUs (AMD EPYC).", "r²SCAN+rVV10 relaxation in VASP, 6 runs (99 to 104 atoms): 174 to 353 s each on 16 vCPUs (AMD EPYC, Intel Xeon).", "r²SCAN response to a field in VASP, 4 runs (99 to 104 atoms): 686 to 1,153 s each on 16 vCPUs (AMD EPYC, Intel Xeon).", "r²SCAN+rVV10 force constants in VASP, 4 runs (99 to 104 atoms): 486 to 835 s each on 16 vCPUs (AMD EPYC).", "r²SCAN+rVV10 elastic constants in VASP, 6 runs (99 to 104 atoms): 462 to 997 s each on 16 vCPUs (AMD EPYC, Intel Xeon).", "HSE06 levels in VASP, 4 runs (99 to 104 atoms): 95 to 146 s each on 16 vCPUs (AMD EPYC).", "r²SCAN optical spectrum in VASP, 4 runs (99 to 104 atoms): 381 to 665 s each on 16 vCPUs (AMD EPYC, Intel Xeon)."]}